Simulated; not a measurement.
{"formula": "V2Ni5Pt2", "space_group": "P-1", "property": "plasma frequency and Fermi velocity", "method": {"name": "r²SCAN", "program": "The DFT code and BoltzTraP2 26.3.1", "known_error": "In our tests on 28 metals, its plasma frequencies missed the measured ones by 13% in the median and were mostly too high, most of all in the magnets Fe and FeSn, at 1.7 and 2.6 times the measured."}, "notes": ["BoltzTraP2 interpolated the bands from 3916 irreducible k-points. The sums over the Fermi surface are at 300 K, without spin–orbit coupling. The plasma frequency is Drude's, unscreened. All electrons are taken to have one mean free path λ, which isn't calculated. Correlations that make electrons heavier are left out.", "These are the figures of the magnetic order that is given, and can change much with that order."], "caution": "The crystal's structure or ground state is in some doubt; see the notes after the results.", "values": {"plasma_frequency_eV": 2.19, "rms_fermi_velocity_1e5_m_per_s": 1.58, "resistivity_times_mean_free_path_1e-16_ohm_m2": 18.0, "lowest_plasma_frequency_eV": 2.05, "highest_plasma_frequency_eV": 2.31, "resistivity_times_mean_free_path_along_best_axis_1e-16_ohm_m2": 16.2, "resistivity_times_mean_free_path_along_worst_axis_1e-16_ohm_m2": 20.6}, "structure": {"cell": {"a": 4.414, "b": 4.486, "c": 5.782, "alpha": 83.41, "beta": 75.09, "gamma": 80.06}, "sites": [["V", "2i", 0.4331, 0.8817, 0.2345], ["Ni", "1a", 0, 0, 0], ["Ni", "2i", 0.0995, 0.226, 0.5639], ["Ni", "2i", 0.225, 0.4323, 0.106], ["Pt", "2i", 0.3298, 0.6791, 0.6758]], "relaxed_in": "r²SCAN", "starting_structure": "a calculated one from the Alexandria database"}, "ground_state": {"method": "r²SCAN", "program": "dft", "energy_above_hull_meV_per_atom": 93, "magnetic_order": "antiferromagnetic", "kind_of_order_is_decided_in_this_method": false}, "notes_on_the_results": {"notes": ["The plasma frequency is 2.31 eV at 23° from the normal to the ac plane, 2.18 at 23° from [10−1] and 2.05 at 7° from [111], with a root mean square of 2.19. On their own k-mesh, these sums have 0.89 states per eV and atom at the Fermi level.", "The resistivity times λ is 16.2 × 10⁻¹⁶ Ω m² at 22° from [01−1], 17.7 at 22° from [1−1−1] and 20.6 at 12° from [111], with a harmonic mean of 18.0.", "The remaining notes are on the crystal's structure and ground state.", "The magnetic order is undecided, since the lowest states are too close to rank with confidence. DFT often gives a metal weak moments that the real one lacks, so this one's may not be real."]}, "run_times": {"this_property": ["r²SCAN single point with band energies, 24 runs (18 atoms, 440 k-points, spin-polarised): from 81 s (bands at 194 k-points) to 2.3 min (bands at 320 k-points) on 16 vCPUs (AMD EPYC), summing to 43 min.", "BoltzTraP2, band interpolation and Boltzmann transport, 3 runs (18 atoms, 24 bands): from 8 s (194 irreducible k-points) to 17 s (1,429 irreducible k-points) on 4 vCPUs (AMD EPYC), summing to 35 s.", "BoltzTraP2, band interpolation and Boltzmann transport (18 atoms, 24 bands, 3,916 irreducible k-points): 39 s on 32 vCPUs (Intel Xeon).", "Together these used 12 vCPU-hours."]}}